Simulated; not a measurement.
{"formula": "ZnS", "space_group": "P6_3mc", "property": "self-trapping of a carrier as a small polaron", "of": {"carrier": "electron"}, "method": {"name": "r²SCAN supercell at one k-point, searched from several distortions in PBEsol, with the carrier's self-interaction avoided by taking its energy from an orbital of the distorted, neutral cell and its forces from a run with a twentieth of it, and corrected for the cell's size", "program": "VASP 6.6.1, with our DFT code for the permittivities, and pydefect 0.10.1 for the correction", "known_error": "In 34 cases in oxides and halides, of which only three were free holes, it agreed with measurement on whether a carrier traps itself."}, "notes": ["A starting distortion around a single atom was calculated for Zn, and for no other element.", "The remaining notes are on the crystal's structure and ground state.", "The gap in r²SCAN is typically 20 to 30% too narrow, by our tests."], "caution": "Some of these results are doubtful; see the notes after them.", "structure": {"cell": {"a": 3.806, "c": 6.245}, "sites": [["Zn", "2b", "1/3", "2/3", 0], ["S", "2b", "1/3", "2/3", 0.3743]], "relaxed_in": "r²SCAN", "starting_structure": "a measured one from the Crystallography Open Database"}, "values": {"trapping_energy_eV": 0.0}, "ground_state": {"method": "r²SCAN", "program": "our DFT code", "energy_above_hull_meV_per_atom": 0, "magnetic_order": "none"}, "notes_on_the_results": {"notes": ["The supercell has 48 atoms, and its images lie 9.8 Å apart. In that cell, at one mean-value k-point, away from Γ, VASP relaxed two starting distortions with PBEsol, in which none bound the electron, and then the likeliest of them with r²SCAN. In r²SCAN, at that k-point, the undistorted cell's lowest empty orbital is 55% on S and 45% on Zn, counting only what lies within spheres about the atoms, which would miss much of it if it is s-like.", "No self-trapped electron was found. Held on a single Zn (one with 4 S neighbours), it costs 1.26 eV more than a free electron at the conduction-band bottom, and is on the verge of spreading out. So the trapping energy is given as 0. A large polaron, wider than the cell, isn't ruled out.", "Another form of this crystal is 3 meV per atom lower, so this one may be unstable to a distortion that this supercell can't hold."]}, "run_times": {"this_property": ["Our DFT code, r²SCAN single point (4 atoms, 144 k-points): 4 s on 4 vCPUs (Intel Xeon 6975P-C).", "Our DFT code, r²SCAN DFPT Γ-point phonons, permittivity and Born charges with their ground state (4 atoms, 245 k-points, further k-points of its own for the field's response): 39 s on 4 vCPUs (Intel Xeon Platinum 8488C).", "pydefect, finite-size charge corrections: 4 s on 4 vCPUs (AMD EPYC)."]}}